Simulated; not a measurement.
{"formula": "SrLa5", "space_group": "P4/mmm", "property": "orbital make-up of the electronic states", "method": {"name": "r²SCAN, with Löwdin's projections of the states", "program": "our DFT code", "known_error": "In our tests on 61 crystals, our DFT code and VASP agreed within 0.05 eV on a centre and 1 point on a share nine times in ten, but another choice of orbitals often changes a share by 10 to 60% of itself, and typically moves a centre by 0.1 eV, or by 0.3 for an early metal's d and 0.7 for a metal's p."}, "notes": ["Our DFT code projects the states on free atoms' orbitals, made orthogonal by Löwdin's method, and our own script averages over energy, so counts and shares are approximate.", "A shell's centre is the mean energy of the middle 80% of its filled states, over all its element's atoms, and its marks are the means around their 10% and 90% points. Its count includes its share of the bonds, so a formally empty shell has one too.", "Energies are from the Fermi level, and states are counted down to −12 eV, or −17 for La 5d. A shell may have gaps between its marks, so its centre is a mean and needn't be a level. Weight in a distant band can pull a mark far out, and the centre too.", "Densities of states are of both spins, and are converged to about 5%, except beside narrow peaks and in dips. Those at the Fermi level are averaged over about 0.1 eV, so beside a steep edge they take in its tail.", "The rest of the states lies in shells that aren't named, such as most elements' outer s, or in no orbital, as between the atoms. Most metals' empty p shells aren't projected on, so their neighbours' counts and shares take in part of that weight.", "The empty d shell of Sr is projected on for the shares, and not for the counts.", "The d shells of Sr and La are wide enough to take in part of the neighbours' states, so their weight in the filled states and at the Fermi level can be too high.", "The f shell of La is empty in the free atom, so its count is mixed in from other states, and its weight in the filled states and at the Fermi level depends much on the projection.", "The remaining notes are on the crystal's structure and ground state.", "r²SCAN can give a metal moments that are too large, or that the real one lacks, and can choose the wrong order."], "values": {"filled_shells": {"La 5d": {"electrons_per_atom": 2.3, "centre_eV": -0.97, "lower_mark_eV": -1.6, "upper_mark_eV": -0.3}, "La 4f": {"electrons_per_atom": 0.1, "centre_eV": -0.7, "lower_mark_eV": -1.3, "upper_mark_eV": -0.2}}, "states_at_the_fermi_level_per_eV_per_atom": 0.79, "mean_states_per_eV_per_atom_in_ranges_from_the_fermi_level": {"−1.5 to 0 eV": 1.45, "−0.3 to 0 eV": 0.86, "0 to 0.3 eV": 0.99, "0 to 1.5 eV": 1.91}, "shares_at_the_fermi_level_percent": {"La 5d": 70, "Sr 4d": 11, "La 4f": 8, "the rest": 11}, "states_at_the_fermi_level_per_eV_per_atom_of_its_element": {"Sr 4d": 0.52, "La 5d": 0.66, "La 4f": 0.076}}, "structure": {"cell": {"a": 3.814, "c": 17.013}, "sites": [["Sr", "1a", 0, 0, 0], ["La", "1d", 0.5, 0.5, 0.5], ["La", "2g", 0, 0, 0.3446], ["La", "2h", 0.5, 0.5, 0.1939]], "relaxed_in": "r²SCAN", "starting_structure": "a calculated one from the Alexandria database"}, "ground_state": {"method": "r²SCAN", "program": "our DFT code", "energy_above_hull_meV_per_atom": 15, "magnetic_order": "antiferromagnetic"}, "notes_on_the_results": {"notes": ["Within 1.5 eV of the Fermi level the density of states, per eV and atom and averaged over about 0.1 eV, is highest (3.14) at the upper end of that range. Within 1.5 eV of the Fermi level it is lowest (0.78) at −0.05 eV."]}, "run_times": {"this_property": ["Our DFT code, r²SCAN single point with density of states, 2 runs (6 atoms, 243 k-points, 1,156-point k-mesh for the density of states, spin-polarised): 2.7 min each on 16 vCPUs (AMD EPYC).", "Of these, the runs added for the analysis of the shells (methods run: r²SCAN) used 43 vCPU-minutes.", "Of these, the runs added for the analysis of the Fermi level (methods run: r²SCAN) used 43 vCPU-minutes.", "A calculation may also rest on runs that weren't added for it."]}}